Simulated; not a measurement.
{"series": "HCHO* → HCO* + H* on Ir(111)", "what_changes": "the layer that covers the face", "about": "These values are gathered from the members' own records, and the series may have further members that aren't given here. A pair of members is compared in the methods that have both. The methods disagree on it if two put it in opposite orders, each by more than any stated margin, and it's otherwise too close to tell if one is within that margin. Signs are counted likewise. A percentage is null where the mean size is within the margin. Agreement between methods doesn't show that they're right.", "quantities": [{"quantity": "the top above the free molecule, in eV", "methods_and_checks": ["Plane-wave PAW DFT. rev-vdW-DF2 made the structures and vibrations, from starts that learned potentials proposed, and r²SCAN+rVV10, optB88-vdW and RPBE are single points on those structures. optB88-vdW is close kin to rev-vdW-DF2, so their agreement shows little. RPBE has no dispersion, so it binds large fragments too weakly, to the slab and to each other. A star marks what is adsorbed. Energies are electronic, with no zero-point energy unless they say so. PET-MAD ran with D3 dispersion. A covered cell keeps its whole layer, and no barrier to getting through that is counted. Against 15 barriers of small molecules on Ru, Rh, Ir and NiAl, derived from measurements (three are those of functionals that match molecular beams, one of them RPBE), the mean absolute error was 0.41 eV (46% of the mean size) in rev-vdW-DF2, 0.50 (55%) in r²SCAN+rVV10, 0.35 (39%) in optB88-vdW and 0.16 (18%) in RPBE. On average rev-vdW-DF2 put the 7 from the gas 0.56 eV (77%) too low, the 5 splittings on the surface 0.29 eV (31%) too low and the 3 recombinations 0.28 eV (22%) too high. In rev-vdW-DF2, 29 differences between them of over 0.2 eV (0.87 on average) were 58% off, and 86% had the right sign. So rev-vdW-DF2 missed our pass mark (0.2 eV and 25%, with differences under 50% off and 85% right in sign). RPBE met it. Trends between faces are barely tested. No measured case had a halogen, a precursor or a large ligand, or was on Mo or a silicide. That check is of clean faces. Among spectators only two values were checked, water's binding among O on Ru and CO's barrier to burning among O on Rh (with 0.44 of a layer, against the measured 0.5), and the mean absolute error was 0.18 eV (20% of the mean size) in rev-vdW-DF2, 0.33 (37%) in r²SCAN+rVV10, 0.18 (21%) in optB88-vdW and 0.27 (30%) in RPBE. These are too few for a pass."], "members": [{"member": "none", "note": "The saddle's mode hardly changes the reacting C–H distance, so it's mainly another motion, such as a turn, a slide or an approach to the slab.", "rev-vdW-DF2": -0.89, "r²SCAN+rVV10": -1.12, "optB88-vdW": -0.83, "RPBE": -0.12}, {"member": "(Cp)*, 3 in the cell, or 1.9 a nm² (Cp is cyclopentadienyl, C5H5)", "note": "The saddle's mode hardly changes the reacting C–H distance, so it's mainly another motion, such as a turn, a slide or an approach to the slab. Its own record lists doubts. ", "rev-vdW-DF2": -0.88, "r²SCAN+rVV10": -1.12, "optB88-vdW": -0.84, "RPBE": -0.06}, {"member": "(EtCp)*, 3 in the cell, or 1.9 a nm² (EtCp is ethylcyclopentadienyl, C7H9)", "note": "The saddle's mode hardly changes the reacting C–H distance, so it's mainly another motion, such as a turn, a slide or an approach to the slab. Its own record lists doubts.", "rev-vdW-DF2": -0.88, "r²SCAN+rVV10": -1.13, "optB88-vdW": -0.83, "RPBE": 0.18}, {"member": "(MeCp)*, 3 in the cell, or 1.9 a nm² (MeCp is methylcyclopentadienyl, C6H7)", "note": "The saddle's mode hardly changes the reacting C–H distance, so it's mainly another motion, such as a turn, a slide or an approach to the slab. Its own record lists doubts.", "rev-vdW-DF2": -0.85, "r²SCAN+rVV10": -1.09, "optB88-vdW": -0.81, "RPBE": 0.03}, {"member": "hfac*, 3 in the cell, or 1.9 a nm² (hfac is hexafluoroacetylacetonate, C5HO2F6)", "note": "The saddle's mode hardly changes the reacting C–H distance, so it's mainly another motion, such as a turn, a slide or an approach to the slab. Its own record lists doubts.", "rev-vdW-DF2": -0.77, "r²SCAN+rVV10": -1.11, "optB88-vdW": -0.72, "RPBE": 0.54}, {"member": "Me-amd*, 4 in the cell, or 2.5 a nm² (Me-amd is N,N'-dimethylacetamidinate, C4H9N2)", "note": "Its own record lists doubts.", "rev-vdW-DF2": -0.99, "r²SCAN+rVV10": -1.22, "optB88-vdW": -0.95, "RPBE": -0.16}, {"member": "CH2CHCH2*, 3 in the cell, or 2.9 a nm²", "note": "The saddle's mode hardly changes the reacting C–H distance, so it's mainly another motion, such as a turn, a slide or an approach to the slab. Its own record lists doubts.", "rev-vdW-DF2": -0.94, "r²SCAN+rVV10": -1.21, "optB88-vdW": -0.83, "RPBE": 0.23}, {"member": "PF3*, 3 in the cell, or 2.9 a nm²", "note": "The saddle's mode hardly changes the reacting C–H distance, so it's mainly another motion, such as a turn, a slide or an approach to the slab. Its own record lists doubts.", "rev-vdW-DF2": -0.94, "r²SCAN+rVV10": -1.15, "optB88-vdW": -0.92, "RPBE": -0.11}, {"member": "acac*, 5 in the cell, or 3.1 a nm² (acac is acetylacetonate, C5H7O2)", "note": "The saddle's mode hardly changes the reacting C–H distance, so it's mainly another motion, such as a turn, a slide or an approach to the slab. Its own record lists doubts. ", "rev-vdW-DF2": -0.7, "r²SCAN+rVV10": -1.0, "optB88-vdW": -0.64, "RPBE": 0.38}, {"member": "CH*, 4 in the cell, or 3.9 a nm²", "note": "The saddle's mode hardly changes the reacting C–H distance, so it's mainly another motion, such as a turn, a slide or an approach to the slab. Its own record lists doubts.", "rev-vdW-DF2": -0.73, "r²SCAN+rVV10": -0.97, "optB88-vdW": -0.66, "RPBE": 0.13}, {"member": "CO*, 8 in the cell, or 7.8 a nm²", "note": "The saddle's mode hardly changes the reacting C–H distance, so it's mainly another motion, such as a turn, a slide or an approach to the slab. Its own record lists doubts. ", "rev-vdW-DF2": -0.52, "r²SCAN+rVV10": -0.81, "optB88-vdW": -0.45, "RPBE": 0.65}, {"member": "Cl*, 8 in the cell, or 7.8 a nm²", "note": "Its own record lists doubts. ", "rev-vdW-DF2": -0.01, "r²SCAN+rVV10": -0.17, "optB88-vdW": 0.02, "RPBE": 1.04}, {"member": "F*, 14 in the cell, or 13.6 a nm²", "note": "Its own record lists doubts.", "rev-vdW-DF2": -1.12, "r²SCAN+rVV10": -1.49, "optB88-vdW": -1.08, "RPBE": -0.01}], "agreement": {"margin": 0.05, "all methods but RPBE": {"on_each_member's_sign": {"agree": 12, "disagree": 0, "too_close_to_tell": 1}, "on_each_pair's_order": {"agree": 55, "disagree": 1, "too_close_to_tell": 22}}, "all methods": {"on_each_member's_sign": {"agree": 4, "disagree": 7, "too_close_to_tell": 2}, "on_each_pair's_order": {"agree": 46, "disagree": 10, "too_close_to_tell": 22}}, "r²SCAN+rVV10 against rev-vdW-DF2": {"on_each_member's_sign": {"agree": 12, "disagree": 0, "too_close_to_tell": 1}, "on_each_pair's_order": {"agree": 58, "disagree": 0, "too_close_to_tell": 20}, "mean_difference": -0.259, "mean_absolute_difference_as_percent_of_the_mean_size": 33.0, "mean_absolute_difference_in_changes_between_members_as_percent_of_their_mean_size": 22.4}, "optB88-vdW against rev-vdW-DF2": {"on_each_member's_sign": {"agree": 12, "disagree": 0, "too_close_to_tell": 1}, "on_each_pair's_order": {"agree": 62, "disagree": 0, "too_close_to_tell": 16}, "mean_difference": 0.0523, "mean_absolute_difference_as_percent_of_the_mean_size": 6.7, "mean_absolute_difference_in_changes_between_members_as_percent_of_their_mean_size": 8.9}, "RPBE against rev-vdW-DF2": {"on_each_member's_sign": {"agree": 4, "disagree": 6, "too_close_to_tell": 3}, "on_each_pair's_order": {"agree": 52, "disagree": 7, "too_close_to_tell": 19}, "mean_difference": 0.995, "mean_absolute_difference_as_percent_of_the_mean_size": 126.6, "mean_absolute_difference_in_changes_between_members_as_percent_of_their_mean_size": 71.8}}}]}